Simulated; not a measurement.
{"series": "The ions of AuX2, in the gas", "what_changes": "the ligand X", "about": "These values are gathered from the members' own records, and the series may have further members that aren't given here. A pair of members is compared in the methods that have both. The methods disagree on it if two put it in opposite orders, each by more than any stated margin, and it's otherwise too close to tell if one is within that margin. Signs are counted likewise. A percentage is null where the mean size is within the margin. Agreement between methods doesn't show that they're right.", "quantities": [{"quantity": "the vertical ionisation energy, in eV", "methods_and_checks": ["Single points in PySCF, in a triple-zeta basis with diffuse functions (quadruple zeta for CCSD(T)), on ωB97X-D3(BJ) structures, with a shared spin–orbit shift and, unless the value is vertical, zero-point energy. A member may never have been made. The check that follows covers only the members that are marked as within it. On 24 measured vertical ionisation energies of transition metals' compounds (d⁰ and d¹⁰ halides and oxides, metallocenes and two carbonyls), ωB97M-V is off by a mean of 0.22 eV (2.3%), which passes the limit of 5% that was set beforehand, as do its trends."], "members": [{"member": "AuMe2 (X = Me)", "ωB97M-V": 8.45, "PBE0-D3(BJ)": 8.38, "r²SCAN-D4": 8.3, "B2GP-PLYP-D3(BJ)": 8.25, "CCSD(T)": 8.26}, {"member": "AuF2 (X = F)", "note": "The lowest state of AuF2⁺ at the neutral's structure differs from the neutral's by more than one electron's orbital, so a spectrum's first strong band may be another's. In B2GP-PLYP-D3(BJ), AuF2 slid away from the electronic state that it started in.", "ωB97M-V": 12.2, "PBE0-D3(BJ)": 12.05, "r²SCAN-D4": 12.0, "B2GP-PLYP-D3(BJ)": 12.16, "CCSD(T)": 12.21}, {"member": "AuCl2 (X = Cl)", "ωB97M-V": 10.84, "PBE0-D3(BJ)": 10.71, "r²SCAN-D4": 10.44, "B2GP-PLYP-D3(BJ)": 10.91, "CCSD(T)": 10.83}, {"member": "AuBr2 (X = Br)", "ωB97M-V": 9.85, "PBE0-D3(BJ)": 9.92, "r²SCAN-D4": 9.72, "B2GP-PLYP-D3(BJ)": 10.03, "CCSD(T)": 9.95}, {"member": "AuI2 (X = I)", "ωB97M-V": 8.67, "PBE0-D3(BJ)": 8.89, "r²SCAN-D4": 8.75, "B2GP-PLYP-D3(BJ)": 8.89, "CCSD(T)": 8.8}], "agreement": {"margin": 0.05, "all methods": {"on_each_member's_sign": {"agree": 5, "disagree": 0}, "on_each_pair's_order": {"agree": 10, "disagree": 0}}, "PBE0-D3(BJ) against ωB97M-V": {"on_each_member's_sign": {"agree": 5, "disagree": 0}, "on_each_pair's_order": {"agree": 10, "disagree": 0}, "mean_difference": -0.012, "mean_absolute_difference_as_percent_of_the_mean_size": 1.3, "mean_absolute_difference_in_changes_between_members_as_percent_of_their_mean_size": 9.7}, "r²SCAN-D4 against ωB97M-V": {"on_each_member's_sign": {"agree": 5, "disagree": 0}, "on_each_pair's_order": {"agree": 10, "disagree": 0}, "mean_difference": -0.16, "mean_absolute_difference_as_percent_of_the_mean_size": 1.9, "mean_absolute_difference_in_changes_between_members_as_percent_of_their_mean_size": 10.7}, "B2GP-PLYP-D3(BJ) against ωB97M-V": {"on_each_member's_sign": {"agree": 5, "disagree": 0}, "on_each_pair's_order": {"agree": 10, "disagree": 0}, "mean_difference": 0.046, "mean_absolute_difference_as_percent_of_the_mean_size": 1.4, "mean_absolute_difference_in_changes_between_members_as_percent_of_their_mean_size": 11.0}, "CCSD(T) against ωB97M-V": {"on_each_member's_sign": {"agree": 5, "disagree": 0}, "on_each_pair's_order": {"agree": 10, "disagree": 0}, "mean_difference": 0.008, "mean_absolute_difference_as_percent_of_the_mean_size": 0.9, "mean_absolute_difference_in_changes_between_members_as_percent_of_their_mean_size": 7.8}}}, {"quantity": "the adiabatic ionisation energy, in eV", "methods_and_checks": ["Single points in PySCF, in a triple-zeta basis with diffuse functions (quadruple zeta for CCSD(T)), on ωB97X-D3(BJ) structures, with a shared spin–orbit shift and, unless the value is vertical, zero-point energy. A member may never have been made. Each ion has the lowest form that any start reached. Other isomers weren't searched for, and may lie lower. The check that follows covers only the members that are marked as within it. On 23 measured adiabatic ionisation energies of transition metals' compounds (small oxides, carbonyls, Cp compounds and three monofluorides), ωB97M-V is off by a mean of 0.22 eV (2.9%), which passes the limit of 5% that was set beforehand, as do its trends."], "members": [{"member": "AuMe2 (X = Me)", "ωB97M-V": 7.4, "PBE0-D3(BJ)": 7.4, "r²SCAN-D4": 7.44, "B2GP-PLYP-D3(BJ)": 7.32, "CCSD(T)": 7.34}, {"member": "AuF2 (X = F)", "note": "In B2GP-PLYP-D3(BJ), AuF2 slid away from the electronic state that it started in.", "ωB97M-V": 12.05, "PBE0-D3(BJ)": 11.91, "r²SCAN-D4": 11.9, "B2GP-PLYP-D3(BJ)": 12.02, "CCSD(T)": 12.07}, {"member": "AuCl2 (X = Cl)", "note": "The singlet of AuCl2⁺ lies too close to its triplet to be sure of its spin.", "ωB97M-V": 10.83, "PBE0-D3(BJ)": 10.71, "r²SCAN-D4": 10.45, "B2GP-PLYP-D3(BJ)": 10.91, "CCSD(T)": 10.84}, {"member": "AuBr2 (X = Br)", "note": "AuBr2⁺ has 1 stretched or broken Au–Br bond (3.65 Å) and 1 new Br–Br contact at a bonding distance (2.28 Å). So this value isn't comparable with an intact ion's. The methods disagree on the spin of AuBr2⁺: the triplet is lower in r²SCAN-D4, by up to 0.63 eV. The relaxed AuBr2⁺ is taken as the singlet in every method. The spin–orbit shift, which is only rough for a transition metal's ions, is 0.30 eV for this value. Its own record has more doubts.", "ωB97M-V": 9.91, "PBE0-D3(BJ)": 10.28, "B2GP-PLYP-D3(BJ)": 10.26, "CCSD(T)": 10.12}, {"member": "AuI2 (X = I)", "note": "The singlet of AuI2⁺ lies too close to its triplet to be sure of its spin.", "ωB97M-V": 8.61, "PBE0-D3(BJ)": 8.87, "r²SCAN-D4": 8.75, "B2GP-PLYP-D3(BJ)": 8.84, "CCSD(T)": 8.76}]}, {"quantity": "the adiabatic electron affinity, in eV", "methods_and_checks": ["Single points in PySCF, in a triple-zeta basis with diffuse functions (quadruple zeta for CCSD(T)), on ωB97X-D3(BJ) structures, with a shared spin–orbit shift and, unless the value is vertical, zero-point energy. A member may never have been made. Each ion has the lowest form that any start reached. Other isomers weren't searched for, and may lie lower. The check that follows covers only the members that are marked as within it. On 36 measured adiabatic electron affinities of transition metals' compounds (mostly oxides and carbonyls, with only two halides), ωB97M-V is off by a mean of 0.20 eV (9.8%), which passes the limit of 12% that was set beforehand, as do its trends."], "members": [{"member": "AuMe2 (X = Me)", "ωB97M-V": 2.72, "PBE0-D3(BJ)": 2.55, "r²SCAN-D4": 2.44, "B2GP-PLYP-D3(BJ)": 2.65, "CCSD(T)": 2.79}, {"member": "AuF2 (X = F)", "note": "The spin–orbit shift, which is only rough for a transition metal's ions, is 0.31 eV for this value. In B2GP-PLYP-D3(BJ), AuF2 slid away from the electronic state that it started in.", "ωB97M-V": 4.23, "PBE0-D3(BJ)": 4.06, "r²SCAN-D4": 3.85, "B2GP-PLYP-D3(BJ)": 4.38, "CCSD(T)": 4.48}, {"member": "AuCl2 (X = Cl)", "note": "It's within the check.", "ωB97M-V": 4.55, "PBE0-D3(BJ)": 4.24, "r²SCAN-D4": 4.04, "B2GP-PLYP-D3(BJ)": 4.47, "CCSD(T)": 4.57}, {"member": "AuBr2 (X = Br)", "note": "It's within the check.", "ωB97M-V": 4.43, "PBE0-D3(BJ)": 4.1, "r²SCAN-D4": 3.9, "B2GP-PLYP-D3(BJ)": 4.27, "CCSD(T)": 4.43}, {"member": "AuI2 (X = I)", "note": "The spin–orbit shift, which is only rough for a transition metal's ions, is 0.38 eV for this value.", "ωB97M-V": 4.25, "PBE0-D3(BJ)": 3.88, "r²SCAN-D4": 3.7, "B2GP-PLYP-D3(BJ)": 4.0, "CCSD(T)": 4.14}], "agreement": {"margin": 0.05, "all methods": {"on_each_member's_sign": {"agree": 5, "disagree": 0}, "on_each_pair's_order": {"agree": 8, "disagree": 1, "too_close_to_tell": 1}}, "PBE0-D3(BJ) against ωB97M-V": {"on_each_member's_sign": {"agree": 5, "disagree": 0}, "on_each_pair's_order": {"agree": 8, "disagree": 0, "too_close_to_tell": 2}, "mean_difference": -0.27, "mean_absolute_difference_as_percent_of_the_mean_size": 6.7, "mean_absolute_difference_in_changes_between_members_as_percent_of_their_mean_size": 14.5}, "r²SCAN-D4 against ωB97M-V": {"on_each_member's_sign": {"agree": 5, "disagree": 0}, "on_each_pair's_order": {"agree": 8, "disagree": 0, "too_close_to_tell": 2}, "mean_difference": -0.45, "mean_absolute_difference_as_percent_of_the_mean_size": 11.1, "mean_absolute_difference_in_changes_between_members_as_percent_of_their_mean_size": 17.9}, "B2GP-PLYP-D3(BJ) against ωB97M-V": {"on_each_member's_sign": {"agree": 5, "disagree": 0}, "on_each_pair's_order": {"agree": 8, "disagree": 1, "too_close_to_tell": 1}, "mean_difference": -0.082, "mean_absolute_difference_as_percent_of_the_mean_size": 3.5, "mean_absolute_difference_in_changes_between_members_as_percent_of_their_mean_size": 23.1}, "CCSD(T) against ωB97M-V": {"on_each_member's_sign": {"agree": 5, "disagree": 0}, "on_each_pair's_order": {"agree": 8, "disagree": 0, "too_close_to_tell": 2}, "mean_difference": 0.046, "mean_absolute_difference_as_percent_of_the_mean_size": 2.2, "mean_absolute_difference_in_changes_between_members_as_percent_of_their_mean_size": 20.5}}}, {"quantity": "the peak of the total cross section for ionisation by electrons, in Å²", "methods_and_checks": ["The binary-encounter-Bethe (BEB) model, on PySCF's Hartree–Fock orbitals with its threshold moved to DFT's ionisation energy, or on G₀W₀'s levels from ωB97X-D3(BJ). Both have core potentials beyond Ne. On 1 measured peak cross section of a transition metal's compound, BEB on Hartree–Fock's levels is off by 0.30 Å² (2.0%), but that is too few to judge."], "members": [{"member": "AuMe2 (X = Me)", "BEB on Hartree–Fock's levels": 12.1, "BEB on G₀W₀'s levels": 13.8}, {"member": "AuF2 (X = F)", "note": "Hartree–Fock's electronic state is only partly like DFT's, so the sum on its levels is rougher than usual. In B2GP-PLYP-D3(BJ), AuF2 slid away from the electronic state that it started in.", "BEB on Hartree–Fock's levels": 6.44, "BEB on G₀W₀'s levels": 8.01}, {"member": "AuCl2 (X = Cl)", "BEB on Hartree–Fock's levels": 10.6, "BEB on G₀W₀'s levels": 12.7}, {"member": "AuBr2 (X = Br)", "BEB on Hartree–Fock's levels": 12.4, "BEB on G₀W₀'s levels": 14.6}, {"member": "AuI2 (X = I)", "BEB on Hartree–Fock's levels": 15.2, "BEB on G₀W₀'s levels": 17.3}], "agreement": {"BEB on G₀W₀'s levels against BEB on Hartree–Fock's levels": {"on_each_member's_sign": {"agree": 5, "disagree": 0}, "on_each_pair's_order": {"agree": 10, "disagree": 0}, "mean_difference": 1.93, "mean_absolute_difference_as_percent_of_the_mean_size": 17.0, "mean_absolute_difference_in_changes_between_members_as_percent_of_their_mean_size": 8.6}}}, {"quantity": "the mean static electronic polarisability, in Å³", "methods_and_checks": ["ωB97M-V without its VV10 term, in PySCF, with all electrons in x2c-TZVPPall and diffuse functions. The polarisability is the electronic part alone, from the dipole in small static fields. The check that follows covers only the members that are marked as within it. On 16 measured polarisabilities (of hydrides, halides, three metallocenes and OsO4), ωB97M-V is off by a mean of 0.31 Å³ (3.6%), which passes the limit of 6% that was set beforehand, as do its trends."], "members": [{"member": "AuMe2 (X = Me)", "ωB97M-V": 10.8}, {"member": "AuF2 (X = F)", "note": "In B2GP-PLYP-D3(BJ), AuF2 slid away from the electronic state that it started in.", "ωB97M-V": 5.18}, {"member": "AuCl2 (X = Cl)", "ωB97M-V": 13.6}, {"member": "AuBr2 (X = Br)", "ωB97M-V": 21.7}, {"member": "AuI2 (X = I)", "ωB97M-V": 50.6}]}]}